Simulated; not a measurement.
{"formula": "CaRu4Si2", "space_group": "Cmmm", "property": "orbital make-up of the electronic states", "method": {"name": "r²SCAN, with Löwdin's projections of the states", "program": "our DFT code", "known_error": "In our tests on 61 crystals, our DFT code and VASP agreed within 0.05 eV on a centre and 1 point on a share nine times in ten, but another choice of orbitals often changes a share by 10 to 60% of itself, and typically moves a centre by 0.1 eV, or by 0.3 for an early metal's d and 0.7 for a metal's p."}, "notes": ["Our DFT code projects the states on free atoms' orbitals, made orthogonal by Löwdin's method, and our own script averages over energy, so counts and shares are approximate.", "A shell's centre is the mean energy of the middle 80% of its filled states, over all its element's atoms, and its marks are the means around their 10% and 90% points. Its count includes its share of the bonds, so a formally empty shell has one too.", "Energies are from the Fermi level, and states are counted down to −12 eV, or −17 for Si 3p. A shell may have gaps between its marks, so its centre is a mean and needn't be a level. Weight in a distant band can pull a mark far out, and the centre too.", "Densities of states are of both spins, and are converged to about 5%, except beside narrow peaks and in dips. Those at the Fermi level are averaged over about 0.1 eV, so beside a steep edge they take in its tail.", "The rest of the states lies in shells that aren't named, such as most elements' outer s, or in no orbital, as between the atoms. Most metals' empty p shells aren't projected on, so their neighbours' counts and shares take in part of that weight.", "The empty d shell of Ca is projected on for the shares, and not for the counts.", "The d shell of Ca is wide enough to take in part of the neighbours' states, so its weight at the Fermi level can be too high."], "values": {"filled_shells": {"Ru 4d": {"electrons_per_atom": 7.3, "centre_eV": -3.24, "lower_mark_eV": -5.5, "upper_mark_eV": -1.1}, "Si 3p": {"electrons_per_atom": 3.0, "centre_eV": -3.6, "lower_mark_eV": -6.5, "upper_mark_eV": -1.2}}, "states_at_the_fermi_level_per_eV_per_atom": 0.31, "mean_states_per_eV_per_atom_in_ranges_from_the_fermi_level": {"−1.5 to 0 eV": 0.6, "−0.3 to 0 eV": 0.2, "0 to 0.3 eV": 0.77, "0 to 1.5 eV": 0.78}, "shares_at_the_fermi_level_percent": {"Ru 4d": 83, "Si 3p": 9, "Ca 3d": 4, "the rest": 3}, "states_at_the_fermi_level_per_eV_per_atom_of_its_element": {"Ca 3d": 0.091, "Ru 4d": 0.45, "Si 3p": 0.1}}, "structure": {"cell": {"a": 3.97, "b": 13.975, "c": 3.946}, "sites": [["Ca", "2a", 0, 0, 0], ["Ru", "4i", 0, 0.3082, 0], ["Ru", "4j", 0, 0.1883, 0.5], ["Si", "4j", 0, 0.4121, 0.5]], "relaxed_in": "r²SCAN", "starting_structure": "a calculated one from the Alexandria database"}, "ground_state": {"method": "r²SCAN", "program": "our DFT code", "energy_above_hull_meV_per_atom": 72, "magnetic_order": "none"}, "notes_on_the_results": {"notes": ["Within 1.5 eV of the Fermi level the density of states, per eV and atom and averaged over about 0.1 eV, is highest (0.99) at the lower end of that range. Within 1.5 eV of the Fermi level it is lowest (0.18) at −0.25 eV."]}, "run_times": {"this_property": ["Our DFT code, r²SCAN single point with density of states, 2 runs (7 atoms, 9×9×9 k-mesh, 17×17×17 k-mesh for the density of states): 37 to 39 s each on 16 vCPUs (Intel Xeon).", "Of these, the runs added for the analysis of the shells (methods run: r²SCAN) used 10 vCPU-minutes.", "Of these, the runs added for the analysis of the Fermi level (methods run: r²SCAN) used 9.9 vCPU-minutes.", "A calculation may also rest on runs that weren't added for it."]}}